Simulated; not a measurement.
{"formula": "C17H16AgClN2", "space_group": "P-1", "property": "refractive index and optical absorption", "method": {"name": "r²SCAN+rVV10 by independent particles, moved to HSE06's gap, without excitons, local fields, phonons or spin–orbit coupling", "program": "dft", "known_error": "In our tests on three crystals of molecules or rare-gas atoms the refractive index was 6 to 9% too high, partly because their relaxed cells are denser than the measured ones."}, "notes": ["Local fields, which are strong in a molecule or a molecular ion, would lower the index most along its bonds, and can halve the birefringence.", "The onsets rest on HSE06's gap, which is too narrow in such crystals, and leave out excitons, which lower a real edge and so take back much of that error, or reverse it. In our two tests, that gap lay 0.3 and 0.4 eV above the measured edge of absorption.", "Coordinates of k are in the reciprocal axes of the conventional cell.", "The remaining notes are on the crystal's structure and ground state.", "r²SCAN+rVV10 puts Cu's and Ag's filled d levels too high, so such a compound's gap is typically 0.6 to 1.1 eV too narrow, and can close."], "values": {"refractive_index_at_long_wavelengths": 1.79, "electronic_permittivity": 3.19, "refractive_index_at_589_nm": 1.83, "refractive_index_at_589_nm_by_polarisation": {"at 39° from c": 1.75, "at 55° from b": 1.83, "at 36° from a": 1.89}, "birefringence_at_long_wavelengths": 0.124, "birefringence_at_589_nm": 0.138, "abbe_number": 27, "onset_of_direct_absorption_at_1_per_μm_eV": 4.7, "onset_above_band_gap_eV": 0.18, "onset_of_direct_absorption_at_10_per_μm_eV": 5.31, "direct_absorption_at_589_nm_per_μm": 0, "efficiency_of_an_ideal_solar_cell_0.5_μm_thick_by_direct_absorption_percent": 0.0}, "structure": {"cell": {"a": 7.959, "b": 9.833, "c": 10.104, "alpha": 89.79, "beta": 69.09, "gamma": 86.29}, "sites": [["Ag", "2i", 0.0137, 0.1911, 0.4287], ["C", "2i", 0.0866, 0.3171, 0.2553], ["C", "2i", 0.102, 0.4713, 0.6365], ["C", "2i", 0.1224, 0.5015, 0.1162], ["C", "2i", 0.1961, 0.9011, 0.8353], ["C", "2i", 0.1941, 0.8508, 0.9646], ["C", "2i", 0.2356, 0.3986, 0.0383], ["C", "2i", 0.2764, 0.4406, 0.6607], ["C", "2i", 0.3101, 0.1546, 0.0828], ["C", "2i", 0.3482, 0.3064, 0.652], ["C", "2i", 0.359, 0.9282, 0.7304], ["C", "2i", 0.3708, 0.5464, 0.6852], ["C", "2i", 0.3544, 0.8294, 0.9898], ["C", "2i", 0.3915, 0.6158, 0.3098], ["C", "2i", 0.4637, 0.4817, 0.2998], ["C", "2i", 0.4824, 0.1408, 0.1134], ["C", "2i", 0.481, 0.0923, 0.2439], ["C", "2i", 0.4853, 0.7216, 0.3339], ["N", "2i", 0.0337, 0.45, 0.2481], ["N", "2i", 0.2106, 0.2873, 0.1248], ["H", "2i", 0.0464, 0.3762, 0.6215], ["H", "2i", 0.072, 0.9214, 0.8155], ["H", "2i", 0.0969, 0.6049, 0.0895], ["H", "2i", 0.0669, 0.8333, 0.0482], ["H", "2i", 0.1253, 0.5321, 0.5417], ["H", "2i", 0.2206, 0.0777, 0.1403], ["H", "2i", 0.2731, 0.2244, 0.6341], ["H", "2i", 0.2626, 0.6392, 0.298], ["H", "2i", 0.33, 0.3949, 0.9307], ["H", "2i", 0.3156, 0.651, 0.6914], ["H", "2i", 0.3381, 0.1398, 0.9696], ["H", "2i", 0.3593, 0.9675, 0.6298], ["H", "2i", 0.3512, 0.7947, 0.0928], ["H", "2i", 0.3539, 0.0674, 0.3238], ["H", "2i", 0.3906, 0.3986, 0.282], ["H", "2i", 0.428, 0.8256, 0.3408], ["Cl", "2i", 0.0516, 0.8986, 0.3405]], "relaxed_in": "r²SCAN+rVV10", "starting_structure": "a measured one from the Crystallography Open Database"}, "ground_state": {"method": "r²SCAN+rVV10", "program": "dft", "energy_above_hull_meV_per_atom": 200, "magnetic_order": "none"}, "notes_on_the_results": {"notes": ["Every transition is moved up by 0.98 eV, which makes the least direct gap 4.54 eV, as in HSE06. The band gap in HSE06 is 4.52 eV, and without phonons nothing is absorbed between the two.", "The transition across r²SCAN+rVV10's least direct gap, at the zone-boundary point k = (0, 0.5, −0.5), is forbidden or nearly so: its Kane energy 2|p|²/m is under 0.01 eV. The first transition at that point whose mean Kane energy is 1 eV or more lies 0.80 eV higher.", "Some polarisation reaches 1 per μm at 4.64 eV, and at 5.06 eV all of them do, a spread of 0.42 eV. The first polarisation lies at 28° from a and the last at 34° from c, 69° apart.", "Up to 12 eV, the mean ε₂, smoothed by 0.1 eV, has peaks of 7.3 at 6.3 eV, 1.9 at 7.8 eV and 1.8 at 9.3 eV.", "The remaining notes are on the crystal's structure and ground state.", "Its volume ends 7% smaller than in the measured structure from which it began. The calculation leaves out thermal and zero-point expansion."]}, "run_times": {"this_property": ["HSE06 single point with band energies (74 atoms, 8 k-points, bands at 4 k-points): 39 s on 32 vCPUs (Intel Xeon).", "r²SCAN+rVV10 single point with independent-particle optics (74 atoms, 24 k-points, 298 bands, k·p interpolation between the k-points): 1.9 min on 16 vCPUs (Intel Xeon).", "r²SCAN+rVV10 single point with independent-particle optics (74 atoms, 24 k-points, 1 k-point for the optics, 112 empty bands): 73 s on 16 vCPUs (Intel Xeon).", "Together these used 71 vCPU-minutes."]}}